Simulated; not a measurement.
{"formula": "La3FeBi", "space_group": "P6_3/mmc", "property": "magnetic ground state among collinear orders", "method": {"name": "r²SCAN+rVV10", "program": "dft", "known_error": "On metals of V to Ni other than oxides and halides in our tests, it told rightly whether a magnet has a net moment or is an antiferromagnet in 82 of 96, made strong magnets' net moments 14% too large on average, and gave moments to 13 of 22 that have no magnetic order. Its competing phases and elements may have used any of our builds. Put on one zero, their energies agreed within 0.13 meV per atom in nine of ten, but about one magnetic run in fifty ended in another state."}, "notes": ["The moments are spins alone, and a site's is that within a sphere whose radius is about 0.4 of its atom's shortest bond.", "r²SCAN puts the magnetic metals Cr, Fe and Co too low in energy beside many of their compounds, so one that has been made can seem unstable, most of all where that element is among its competing phases.", "Plain r²SCAN's moments in the antiferromagnetic metals that we tested were about right where the measured ones are large, but 1 to 2 μB too high where those are about 2 μB or less. Plain r²SCAN also gives moments, small or large, to many metals that have no magnetic order."], "caution": "Some of these results are doubtful; see the notes after them.", "structure": {"cell": {"a": 7.438, "c": 5.942}, "sites": [["La", "6h", 0.8263, 0.6526, 0.25], ["Fe", "2a", 0, 0, 0], ["Bi", "2c", "1/3", "2/3", 0.25]], "relaxed_in": "r²SCAN+rVV10", "starting_structure": "a calculated one from the Alexandria database"}, "values": {"magnetic_order": "antiferromagnetic", "kind_of_order_is_decided_in_this_method": false, "net_moment_μB_per_formula_unit": 0.0, "site_moments_μB": {"La": [0.09, -0.09, 0.0], "Fe": [0.33, -0.33]}, "list_of_orders": [{"order": "the ground state's order (spins opposed in half of the Fe–Fe pairs at 2.98 Å)", "energy_meV_per_magnetic_atom": -6.1}, {"order": "no moments", "energy_meV_per_magnetic_atom": 0}]}, "ground_state": {"method": "r²SCAN+rVV10", "program": "dft", "energy_above_hull_meV_per_atom": 172}, "notes_on_the_results": {"notes": ["By their coarse meshes of k-points, the list's energies can be several meV off.", "Another structure of this formula, one from OQMD in space group R3m, lies 38 meV per atom below the crystal.", "The magnetic order is undecided, since the lowest states are too close to rank with confidence. The values are for one of them. Spins are opposed in half of the Fe–Fe pairs at 2.97 Å. The spins form (001) layers 3.0 Å apart, two up and two down. DFT often gives a metal weak moments that the real one lacks, so this one's may not be real.", "This is the lowest state found from 12 collinear starts. The list's distances and energies, per Fe, are from rougher runs with fewer k-points, on the structure relaxed from parallel spins. With the two compared states relaxed and with the full k-points, this state lies 2.9 meV per Fe below the state without moments.", "Its bands and formation energy have no values with spin–orbit coupling, since the further runs for that didn't find the crystal's magnetic state again."]}}